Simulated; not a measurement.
{"formula": "YSc5Se6", "space_group": "C2/m", "property": "relaxed structure and formation energy", "method": {"name": "r²SCAN", "program": "dft", "known_error": "On compounds other than oxides and halides in our tests, it missed measured formation enthalpies by 0.06 eV per atom and volumes by 1.6% on average. Its competing phases and elements may have used any of our builds. Put on one zero, their energies agreed within 0.13 meV per atom in nine of ten, but about one magnetic run in fifty ended in another state."}, "notes": ["A learned potential took the relaxation's first steps, and DFT finished it. No distortion of lower symmetry was looked for, except any that an order of spins or orbitals brings, so the crystal may be unstable against one.", "The hull is built from a list of measured and predicted phases of these elements, in the same method. Most of those were relaxed by a learned potential and then loosely by DFT, which in a few left the potential's cell as it was.", "In our tests the cohesive energies of 22 transition metals missed by 0.4 eV per atom on average, and a compound carries its elements' errors in proportion.", "The states at the Fermi level are averaged over about 0.1 eV.", "A label such as Sc1 counts that element's sites, in the structure's order.", "The formation energy is relative to hcp Y (ferromagnetic in r²SCAN, unlike the real metal; the moments lower that metal by about 40 meV per Y atom), hcp Sc (ferromagnetic in r²SCAN, unlike the real metal; the moments lower that metal by about 40 meV per Sc atom) and trigonal Se.", "Our list of phases has no other structure of this formula, so none was compared."], "structure": {"cell": {"a": 6.747, "b": 11.71, "c": 6.756, "beta": 109.51}, "sites": [["Y", "2a", 0, 0, 0], ["Sc", "2d", 0, 0.5, 0.5], ["Sc", "4g", 0, 0.3348, 0], ["Sc", "4h", 0, 0.16, 0.5], ["Se", "4i", 0.2585, 0, 0.7473], ["Se", "8j", 0.2434, 0.3281, 0.7436]], "relaxed_in": "r²SCAN", "before_relaxation": {"source": "a calculated one from the Alexandria database", "space_group": "C2/m", "cell": {"a": 6.756, "b": 11.746, "c": 6.783, "beta": 109.4}, "sites": [["Y", "2a", 0, 0, 0], ["Sc", "2d", 0, 0.5, 0.5], ["Sc", "4g", 0, 0.3354, 0], ["Sc", "4h", 0, 0.1578, 0.5], ["Se", "4i", 0.2599, 0, 0.7481], ["Se", "8j", 0.2425, 0.3274, 0.7428]]}}, "values": {"formation_energy_eV_per_atom": -1.829, "energy_above_hull_meV_per_atom": 36, "cohesive_energy_eV_per_atom": 5.11, "band_gap_eV": 0.0, "states_at_fermi_level_per_eV_per_atom": 0.58, "unenhanced_sommerfeld_coefficient_mJ_per_K2_per_mol_of_atoms": 1.36, "density_g_per_cm3": 5.2, "volume_Å3_per_atom": 20.97, "magnetic_order": "none", "dimensions_of_bonding": 3, "is_polar": false, "nearest_neighbours_Å": {"Sc–Se": 2.7, "Y–Se": 2.82}, "neighbours": {"Y": "6 Se (2 at 2.82 and 4 at 2.84 Å) [YSe₆ octahedron]", "Sc1": "6 Se (2 at 2.70 and 4 at 2.77 Å) [ScSe₆ octahedron, angles 87 to 93°]", "Sc2": "6 Se (2 at 2.73 and 4 at 2.76 Å) [ScSe₆ octahedron]", "Sc3": "6 Se (2 at 2.72, 2 at 2.73 and 2 at 2.76 Å) [ScSe₆ octahedron, angles 87 to 94°]", "Se1": "5 Sc (1 at 2.70, 2 at 2.72 and 2 at 2.73 Å) and 1 Y at 2.82 Å", "Se2": "5 Sc (1 at 2.73, 3 at 2.76 and 1 at 2.77 Å) and 1 Y at 2.84 Å"}, "shortest_distances_of_other_pairs_Å": {"Sc–Sc": 3.75, "Y–Sc": 3.86}, "lowest_mixture_of_other_formulas": [{"formula": "ScSe", "space_group": "P6_3/mmc", "share_of_atoms": 0.833, "formation_energy_eV_per_atom": -1.836, "structure_is_by_analogy": true}, {"formula": "YSe", "space_group": "Fm-3m", "share_of_atoms": 0.167, "formation_energy_eV_per_atom": -2.008, "structure_is_from": "the Materials Project"}], "energy_above_that_mixture_meV_per_atom": 36}, "notes_on_the_results": {"notes": ["Through its 6 Se, Y shares edges with 12 Sc, and corners with 6 Sc. Through their 6 Se, Sc1 and Sc3 each share edges with 2 Y and 10 Sc, and corners with 2 Y and 4 Sc (Sc–Se–Sc 175 to 177°). Through its 6 Se, Sc2 shares edges with 3 Y and 9 Sc, and corners with 6 Sc (Sc–Se–Sc 175 to 177°).", "The ScSe in the mixture lies 33 meV per atom below a measured form, which is in space group Fm-3m (COD 1537916).", "No lower state came from starting with parallel or opposed spins."]}, "run_times": {"relaxation_and_ground_state": ["The learned potential PET-MAD, first guess at the structure, which DFT may not use (12 atoms): 9 s on 4 vCPUs (AMD EPYC).", "r²SCAN single point, 2 runs (12 atoms): 15 s (135 k-points, light settings) and 21 s (32 k-points, spin-polarised) on 4 vCPUs (AMD EPYC).", "r²SCAN single point, 9 runs (12 atoms): from 7 s to 17 s (both of those: 135 k-points, spin-polarised, light settings) on 16 vCPUs (AMD EPYC), summing to 1.8 min.", "r²SCAN relaxation (12 atoms, 180 k-points, 5 steps): 16 s on 16 vCPUs (AMD EPYC).", "r²SCAN single point with band energies (12 atoms, 192 k-points, bands at 269 k-points): 20 s on 16 vCPUs (AMD EPYC).", "Together these used 42 vCPU-minutes."]}}